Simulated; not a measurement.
{"formula": "YAu5Al2", "space_group": "Immm", "property": "Mössbauer parameters", "of": {"nucleus": "197Au"}, "method": {"name": "r²SCAN", "program": "dft", "known_error": "Those of linear gold(I) were 11 to 38% too small, and those of square-planar gold(III) up to 1.9 mm/s off, most of all where the measured one is near zero."}, "notes": ["Spin–orbit coupling is left out, which can move the gradients at and beside Au. In our tests it moved some heavy elements' by next to nothing, and Bi's in Bi₂Se₃ by over half.", "The line was fitted to shifts from −1.47 to +2.45 mm/s, so one outside that range may be further off."], "values": {"sites": {"Au1": {"isomer_shift_mm_per_s": null, "quadrupole_splitting_mm_per_s": -1.14, "Vzz_1e21_V_per_m2": -10.7, "asymmetry": 0.18, "Vzz_axis": "along c (towards a neighbouring Al)"}, "Au2": {"isomer_shift_mm_per_s": null, "quadrupole_splitting_mm_per_s": -1.59, "Vzz_1e21_V_per_m2": -14.3, "asymmetry": 0.54, "Vzz_axis": "along b"}}}, "structure": {"cell": {"a": 3.874, "b": 7.25, "c": 10.883}, "sites": [["Y", "2a", 0, 0, 0], ["Au", "2d", 0.5, 0, 0.5], ["Au", "8l", 0, 0.2162, 0.3651], ["Al", "4j", 0.5, 0, 0.2605]], "relaxed_in": "r²SCAN", "starting_structure": "a calculated one from the Alexandria database"}, "ground_state": {"method": "r²SCAN", "program": "dft", "energy_above_hull_meV_per_atom": 101, "magnetic_order": "none"}, "notes_on_the_results": {"notes": ["The parameters are for atoms at rest. Velocities are for the γ ray of 77.3 keV. The splitting has the sign of eQVzz, for the ground level's tabulated quadrupole moment Q of +547 mb (Stone, IAEA, INDC(NDS)-0833, 2021). A site's number counts its element's sites in the structure's order.", "At Au1 the isomer shift comes out as +1.77 mm/s.", "At Au2 the isomer shift comes out as +3.70 mm/s.", "By Löwdin's projections in the DFT code, Au1's d orbitals hold 9.70 electrons, and dxy + dx²−y² − (dxz + dyz)/2 − dz² is +0.08, with z along the axis of Vzz; Au2's d orbitals hold 9.65 electrons, and dxy + dx²−y² − (dxz + dyz)/2 − dz² is +0.04, with z along the axis of Vzz. These counts move charge from anions to cations, so they compare only between sites with like neighbours, and to about 0.03 electron. A positive imbalance makes Vzz more positive, but uneven p orbitals, which aren't counted, often outweigh it.", "The isomer shift is against a source in Pt, from the density at the nucleus by a straight line that is fitted to the measured shifts of 12 sites. It misses those by nearly a fifth of their range, so the shift isn't given as a value."]}, "run_times": {"this_property": ["r²SCAN single point with electric field gradients (8 atoms, 3,024 k-points): 58 s on 4 vCPUs (Intel Xeon).", "r²SCAN single point with electric field gradients on a coarser k-mesh as a check (8 atoms, 1,296 k-points): 28 s on 4 vCPUs (Intel Xeon).", "r²SCAN single point (8 atoms, 640 k-points): 48 s on 4 vCPUs (Intel Xeon).", "Together these used 8.9 vCPU-minutes."]}}